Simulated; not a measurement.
{"formula": "C5H12CdCl3N", "space_group": "Cc", "property": "Bader charges", "method": {"name": "r²SCAN+rVV10, with Bader's analysis of the density", "program": "our DFT code", "known_error": "In our tests on over 100 crystals, our DFT code's and VASP's mean charges of an element differed by 0.01 e in the median, and by about 0.3 e at most, in perchlorates, where our DFT code's match a calculation with all the electrons."}, "notes": ["Sites are numbered by element in the order of the structure's list, and are given only where an element's atoms differ by 0.05 e or more.", "A Bader charge is not an oxidation state: in a salt it's usually smaller, and in an alloy it also counts how the atoms share the space.", "Our own script averages the atoms' charges, and gives any maximum of the density on a bond between two like atoms of a non-metal or metalloid to those atoms.", "The remaining notes are on the crystal's structure and ground state.", "The gap in r²SCAN+rVV10 is typically 20 to 30% too narrow, by our tests."], "caution": "The crystal's structure or ground state is in some doubt; see the notes after the results.", "structure": {"cell": {"a": 7.342, "b": 18.933, "c": 6.63, "beta": 94.51}, "sites": [["N", "4a", 0, 0.0873, 0.0084], ["H", "4a", 0.0281, 0.2566, 0.4326], ["H", "4a", 0.0224, 0.0749, 0.8616], ["H", "4a", 0.1267, 0.0885, 0.0869], ["H", "4a", 0.1496, 0.1931, 0.8883], ["H", "4a", 0.172, 0.1933, 0.3306], ["H", "4a", 0.1912, 0.2957, 0.0993], ["H", "4a", 0.2576, 0.2939, 0.746], ["H", "4a", 0.273, 0.3501, 0.4343], ["H", "4a", 0.3742, 0.3696, 0.8378], ["H", "4a", 0.4239, 0.453, 0.5634], ["H", "4a", 0.4531, 0.2599, 0.2988], ["H", "4a", 0.4552, 0.1899, 0.5999], ["Cd", "4a", 0.4639, -0.0003, 0.3587], ["C", "4a", 0.0218, 0.2159, 0.9333], ["C", "4a", 0.0478, 0.2248, 0.2987], ["C", "4a", 0.0603, 0.269, 0.1072], ["C", "4a", 0.3848, 0.3234, 0.7407], ["C", "4a", 0.4045, 0.3428, 0.5196], ["Cl", "4a", 0.2197, 0.4564, 0.1298], ["Cl", "4a", 0.2238, 0.0587, 0.5888], ["Cl", "4a", 0.4414, 0.1079, 0.1099]], "relaxed_in": "r²SCAN+rVV10", "starting_structure": "a measured one from the Crystallography Open Database"}, "values": {"mean_charges_e": {"N": -1.11, "H": 0.14, "Cd": 1.2, "C": 0.06, "Cl": -0.67}, "charges_of_unlike_sites_e": {"H1": 0.02, "H2": 0.47, "H3": 0.47, "H4": 0.02, "H5": 0.01, "H6": 0.01, "H7": 0.03, "H8": 0.07, "H9": 0.03, "H10": 0.48, "H11": 0.03, "H12": 0.02, "C1": -0.01, "C2": 0.0, "C3": 0.01, "C4": 0.0, "C5": 0.28}, "mean_basin_volumes_Å3": {"N": 12.0, "H": 5.6, "Cd": 15.8, "C": 8.4, "Cl": 30.5}}, "ground_state": {"method": "r²SCAN+rVV10", "program": "our DFT code", "energy_above_hull_meV_per_atom": 54, "magnetic_order": "none"}, "notes_on_the_results": {"notes": ["The remaining notes are on the crystal's structure and ground state.", "Its volume ends 7% smaller than in the measured structure from which it began. The calculation leaves out thermal and zero-point expansion.", "Learned potentials relaxed some other structures of this formula and put them higher, and DFT didn't calculate them, so one may still be lower."]}, "run_times": {"this_property": ["Our DFT code, r²SCAN+rVV10 single point with Bader charges (44 atoms, 90 k-points): 32 s on 16 vCPUs (AMD EPYC)."]}}